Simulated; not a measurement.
{"formula": "La3InGa2", "space_group": "P4/mmm", "property": "plasma frequency and Fermi velocity", "method": {"name": "r²SCAN", "program": "The DFT code and BoltzTraP2 26.3.1", "known_error": "In our tests on 28 metals, its plasma frequencies missed the measured ones by 13% in the median and were mostly too high, most of all in the magnets Fe and FeSn, at 1.7 and 2.6 times the measured."}, "notes": ["BoltzTraP2 interpolated the bands from 126 irreducible k-points. The sums over the Fermi surface are at 300 K, without spin–orbit coupling. The plasma frequency is Drude's, unscreened. All electrons are taken to have one mean free path λ, which isn't calculated. Correlations that make electrons heavier are left out."], "values": {"plasma_frequency_eV": 3.31, "rms_fermi_velocity_1e5_m_per_s": 5.26, "resistivity_times_mean_free_path_1e-16_ohm_m2": 29.1, "lowest_plasma_frequency_eV": 2.84, "highest_plasma_frequency_eV": 3.52, "resistivity_times_mean_free_path_along_best_axis_1e-16_ohm_m2": 24.1, "resistivity_times_mean_free_path_along_worst_axis_1e-16_ohm_m2": 49.8}, "structure": {"cell": {"a": 3.824, "c": 11.567}, "sites": [["La", "1a", 0, 0, 0], ["La", "2g", 0, 0, 0.3202], ["In", "1d", 0.5, 0.5, 0.5], ["Ga", "2h", 0.5, 0.5, 0.1602]], "relaxed_in": "r²SCAN", "starting_structure": "a calculated one from the Alexandria database"}, "ground_state": {"method": "r²SCAN", "program": "dft", "energy_above_hull_meV_per_atom": 56, "magnetic_order": "none"}, "notes_on_the_results": {"notes": ["The plasma frequency is 3.52 eV in the ab plane and 2.84 along c, with a root mean square of 3.31. On their own k-mesh, these sums have 0.43 states per eV and atom at the Fermi level.", "The resistivity times λ is 24.1 × 10⁻¹⁶ Ω m² in the ab plane and 49.8 along c, with a harmonic mean of 29.1."]}, "run_times": {"this_property": ["r²SCAN single point with band energies, 2 runs (6 atoms, 256 k-points): 10 s (bands at 56 k-points) and 11 s (bands at 126 k-points) on 4 vCPUs (AMD EPYC).", "r²SCAN single point with band energies (6 atoms, 256 k-points, bands at 320 k-points): 11 s on 16 vCPUs (AMD EPYC).", "BoltzTraP2, band interpolation and Boltzmann transport, 2 runs (6 atoms, 7 bands): 10 s (56 irreducible k-points) and 11 s (126 irreducible k-points) on 4 vCPUs (Intel Xeon).", "Together these used 5.7 vCPU-minutes."]}}